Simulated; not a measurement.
{"formula": "Li3TiV3O8", "space_group": "C2/m", "property": "relaxed structure and formation energy", "method": {"name": "r²SCAN+U (U = 1.4 eV on Ti and 1 eV on V)", "program": "dft", "known_error": "On oxides and halides with a U in our tests, it missed measured formation enthalpies by 0.03 eV per atom and volumes by 1% on average. Its competing phases and elements may have used any of our builds. Put on one zero, their energies agreed within 0.13 meV per atom in nine of ten, but about one magnetic run in fifty ended in another state."}, "notes": ["A learned potential took the relaxation's first steps, and DFT finished it. No distortion of lower symmetry was looked for, except any that an order of spins or orbitals brings, so the crystal may be unstable against one.", "The hull is built from a list of measured and predicted phases of these elements, in the same method. Most of those were relaxed by a learned potential and then loosely by DFT, which in a few left the potential's cell as it was.", "The energies of the metals with a U, and of O₂, F₂ and Cl₂, each have a shift that is fitted to measured formation enthalpies.", "A label such as Li1 counts that element's sites, in the structure's order.", "The formation energy is relative to bcc Li, Ti's fitted energy, V's fitted energy and O₂'s fitted energy.", "The relaxed crystal is itself among the listed phases, one from the Materials Project.", "In our tests on oxides, the gap in r²SCAN with a U missed measured ones by 0.5 eV on average, and was about as often too wide as too narrow.", "r²SCAN+U can choose the wrong magnetic order, or give one to a crystal that really has none.", "With a U, an order of the d orbitals can distort a crystal far more than it really does."], "caution": "Some of these results are doubtful; see the notes after them.", "structure": {"cell": {"a": 10.249, "b": 5.852, "c": 5.905, "beta": 124.61}, "sites": [["Li", "2a", 0, 0, 0], ["Li", "4e", 0.25, 0.25, 0], ["Ti", "2c", 0, 0, 0.5], ["V", "2d", 0, 0.5, 0.5], ["V", "4f", 0.25, 0.25, 0.5], ["O", "4i", 0.2333, 0, 0.7171], ["O", "4i", 0.2529, 0, 0.2696], ["O", "8j", 0.0052, 0.2434, 0.2807]], "relaxed_in": "r²SCAN+U (U = 1.4 eV on Ti and 1 eV on V)", "before_relaxation": {"source": "a calculated one from the Materials Project", "space_group": "R-3m", "cell": {"a": 5.979, "c": 14.827}, "sites": [["Li", "9d", 0.5, 0, 0.5], ["Ti", "3a", 0, 0, 0], ["V", "9e", 0.5, 0, 0], ["O", "6c", 0, 0, 0.2568], ["O", "18h", 0.1598, 0.8402, 0.0725]]}}, "values": {"formation_energy_eV_per_atom": -2.614, "energy_above_hull_meV_per_atom": 37, "band_gap_eV": 0.93, "gap_is_direct": false, "least_direct_gap_eV": 1.34, "density_g_per_cm3": 3.98, "volume_Å3_per_atom": 9.72, "magnetic_order": "ferrimagnetic", "kind_of_order_is_decided_in_this_method": false, "net_moment_μB_per_formula_unit": 2.0, "dimensions_of_bonding": 3, "is_polar": false, "nearest_neighbours_Å": {"Ti–O": 1.95, "V–O": 2.0, "Li–O": 2.14}, "neighbours": {"Li1 and Li2": "6 O at 2.14 to 2.16 Å [LiO₆ octahedron, angles 82 to 98°]", "Ti": "6 O (4 at 1.95 and 2 at 1.97 Å) [TiO₆ octahedron, angles 86 to 94°]", "V1 and V2": "6 O at 2.00 to 2.09 Å [VO₆ octahedron, angles 83 to 97°]", "O1 and O3": "1 Ti at 1.95 to 1.97 Å, 2 V at 2.00 to 2.07 Å and 2 Li at 2.15 to 2.16 Å", "O2": "3 V (2 at 2.01 and 1 at 2.09 Å) and 3 Li (1 at 2.14 and 2 at 2.15 Å)"}, "shortest_distances_of_other_pairs_Å": {"Li–Li": 2.93, "Ti–V": 2.93, "V–V": 2.93, "Li–Ti": 2.95, "Li–V": 2.95}, "lowest_mixture_of_other_formulas": [{"formula": "Li2TiO3", "space_group": "C2/c", "share_of_atoms": 0.4, "formation_energy_eV_per_atom": -2.877, "structure_is_from": "the Materials Project"}, {"formula": "V2O3", "space_group": "C2/c", "share_of_atoms": 0.333, "formation_energy_eV_per_atom": -2.517, "structure_is_from": "the Materials Project"}, {"formula": "LiVO2", "space_group": "R-3m", "share_of_atoms": 0.267, "formation_energy_eV_per_atom": -2.481, "structure_is_from": "the Materials Project"}], "energy_above_that_mixture_meV_per_atom": 37}, "notes_on_the_results": {"notes": ["The crystal's structure is within 0.1 Å of space group R-3m.", "The crystal's relaxation began in space group R-3m with 15 atoms in the primitive cell, and didn't keep that symmetry.", "Through its 6 O, each Li shares edges with 4 Li, 2 Ti and 4 V, and corners with 6 V. Through its 6 O, Ti shares edges with 6 Li and 6 V. Through its 6 O, each V shares edges with 4 Li, 2 Ti and 4 V, and corners with 6 Li.", "Another structure of this formula, one from the Materials Project in space group Cmc2_1, lies 3 meV per atom below the crystal, which counts as a tie, and its volume is about 5% smaller.", "The magnetic order is undecided, since the lowest states are too close to rank with confidence.", "The gap depends on the order: in r²SCAN+U and on the same k-points, another state, with opposed spins and no net moment, has a gap that is 0.07 eV wider.", "Against the structure on which the magnetic orders were first compared, the lowest one's relaxation shifts atoms by up to 0.04 Å.", "Occupations of the d shells' natural orbitals, out of 1 for each spin, with U = 1.4 eV on Ti and 1 eV on V: Ti, 0.32, 0.31, 0.17 × 3 in both spins; V2, majority 0.98, 0.95, 0.27, 0.24, 0.16 and minority 0.23, 0.21, 0.10, 0.09, 0.08; V1, majority 0.98, 0.97, 0.28, 0.22, 0.14 and minority 0.24, 0.20, 0.11, 0.09 × 2.", "The electrons with a U may settle in several states, and this is the lowest that a search found in this cell. The orbitals with a U have less symmetry than the starting structure, and the atoms were free to follow.", "The band gap is indirect, from the zone-boundary point k = (1, 0, 0) to Γ. Both edges of the gap belong to the majority spin. The least direct gap within one spin lies at the zone-boundary point k = (1, 0, 0). Here k is in the reciprocal axes of the conventional cell."]}, "run_times": {"relaxation_and_ground_state": ["r²SCAN+U single point, 11 runs: from 8 s (15 atoms, 4×4×4 k-mesh, light settings) to 26 s (15 atoms, 4×4×4 k-mesh, spin-polarised) on 4 vCPUs (Intel Xeon), summing to 3.2 min.", "r²SCAN+U single point, 7 runs (spin-polarised): from 10 s (15 atoms, 320 k-points) to 30 s (30 atoms, 200 k-points) on 16 vCPUs (Intel Xeon), summing to 2.0 min.", "r²SCAN+U search for the lowest filling of the orbitals, 3 runs (15 atoms, 16 k-points, spin-polarised, light settings): 22 s to 2.2 min each on 4 vCPUs (Intel Xeon), summing to 3.0 min.", "r²SCAN+U relaxation, 4 runs (spin-polarised): from 8 s (15 atoms, 4×4×4 k-mesh, 6 steps) to 29 s (15 atoms, 5×5×5 k-mesh, 9 steps) on 16 vCPUs (Intel Xeon), summing to 78 s.", "r²SCAN+U single point with band energies, 3 runs (15 atoms, 400 k-points, spin-polarised): from 15 s (bands at 32 k-points) to 30 s (bands at 239 k-points) on 16 vCPUs (Intel Xeon), summing to 71 s.", "Together these used 96 vCPU-minutes."]}}